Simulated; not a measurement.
{"formula": "Sr3Rh8B6", "space_group": "Fmmm", "property": "surface energy and work function", "of": {"face": "(1 1 1)", "terminations": ["Rh, with Sr at 0.39 Å beneath it as cut", "B, with Sr at 0.08 Å beneath it as cut"]}, "method": {"name": "r²SCAN on a slab", "program": "dft", "known_error": "In our r²SCAN tests, work functions were 0.2 eV too low on average and up to 0.7 (37 faces of 16 crystals), and five elements' mean surface energies within 21% of measurement; compounds' are untested."}, "notes": ["The surface stress is rough: in our test on one face of a metal, it went from 0.8 to 1.9 N/m with the mesh and the thickness.", "The slab's two sides differ, so its energy and stress are their means, and any pair of numbers is in the order of the terminations.", "The slab is bare and stoichiometric. A learned potential (PET-OMat) chose its cut and starting positions, from which r²SCAN relaxed it, with its middle held. A reconstruction may have been missed, and no other thickness was tried."], "structure": {"cell": {"a": 5.578, "b": 9.961, "c": 17.099}, "sites": [["Sr", "4a", 0, 0, 0], ["Sr", "8i", 0, 0, 0.1833], ["Rh", "8f", 0.25, 0.25, 0.25], ["Rh", "8i", 0, 0, 0.4132], ["Rh", "16j", 0.25, 0.25, 0.0842], ["B", "8h", 0, 0.3358, 0], ["B", "16m", 0, 0.1655, 0.331]], "relaxed_in": "r²SCAN", "starting_structure": "a measured one from the Crystallography Open Database", "slab": {"atoms": 51, "thickness_A": 14.0, "surface_cell": {"a": 5.71, "b": 8.99, "gamma": 81.3}}}, "values": {"mean_surface_energy_J_per_m2": 1.7, "work_function_eV": [3.24, 3.24], "mean_tensile_surface_stress_averaged_over_directions_N_per_m": 1.5, "outer_atoms_move_out_from_slab_middle_A": [{"Rh": -0.16}, {"B": -0.41}]}, "ground_state": {"method": "r²SCAN", "program": "dft", "energy_above_hull_meV_per_atom": 0, "magnetic_order": "none"}, "notes_on_the_results": {"notes": ["The cut breaks 23.7 Sr–Rh (3.07 to 3.32 Å), 11.8 Rh–B (2.14 to 2.18 Å), 11.8 Rh–Rh (2.79 to 2.85 Å), 11.8 Sr–B (3.23 to 3.25 Å) and 3.9 Sr–Sr (3.13 to 3.60 Å) bonds per nm², besides 3.9 Sr–B (3.34 Å) contacts, for the two new faces together.", "Another cut of this face gives 1.7 J/m², as the mean of its two sides.", "Another cut of this face gives 1.71 J/m²."]}, "run_times": {"this_property": ["The learned potential PET-OMat, first guess at the structure, which DFT may not use (17 atoms): 11 s on 4 vCPUs (AMD EPYC).", "The learned potential PET-OMat, screening and relaxations of candidate slabs, 4 runs: from 46 s (at most 184 atoms, 1 face) to 6.0 min (at most 112 atoms, 13 faces) on 16 vCPUs, summing to 9.5 min.", "r²SCAN relaxation in a fixed cell, 6 runs (cell with vacuum): from 60 s (34 atoms, 49 k-points, 6 steps) to 7.5 min (102 atoms, 20 k-points, 6 steps) on 16 vCPUs (AMD EPYC), summing to 19 min.", "r²SCAN single point, 11 runs: from 29 s (17 atoms, 800 k-points) to 6.7 min (102 atoms, 35 k-points, cell with vacuum) on 16 vCPUs (AMD EPYC), summing to 25 min.", "Together these used 14 vCPU-hours.", "These runs were for 6 cuts of its faces together."]}}